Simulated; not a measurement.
{"formula": "CrSb(SeO3)4", "space_group": "P2_1/c", "property": "altermagnetism and spin splitting", "method": {"name": "r²SCAN+U (U = 1 eV on Cr)", "program": "dft", "known_error": "Its classing of a given order agreed with a second analysis for all 137 antiferromagnets in our tests, and r²SCAN overstated the largest splitting by 40% in the one metal that we set against photoemission (Yang et al., arXiv:2405.12575)."}, "notes": ["These values belong to the calculated collinear order, which may well not be the real one, and another order would have others.", "In the calculated order, spins are opposed in all of the Cr–Cr pairs at 5.70 Å and in none at 7.98 Å. The real crystal's pattern can be another.", "The remaining notes are on the crystal's structure and ground state.", "In our tests on oxides, the gap in r²SCAN with a U missed measured ones by 0.5 eV on average, and was about as often too wide as too narrow.", "r²SCAN+U can choose the wrong magnetic order, or give one to a crystal that really has none."], "caution": "Some of these results are doubtful; see the notes after them.", "structure": {"cell": {"a": 7.985, "b": 8.073, "c": 8.048, "beta": 90.57}, "sites": [["Cr", "2a", 0, 0, 0], ["Sb", "2d", 0.5, 0, 0.5], ["Se", "4e", 0.1571, 0.1714, 0.3272], ["Se", "4e", 0.3219, 0.6657, 0.337], ["O", "4e", 0.0222, 0.0351, 0.2414], ["O", "4e", 0.0334, 0.2405, 0.9696], ["O", "4e", 0.2446, 0.5363, 0.4775], ["O", "4e", 0.2582, 0.0266, 0.4622], ["O", "4e", 0.4614, 0.5301, 0.2425], ["O", "4e", 0.4745, 0.7422, 0.9642]], "relaxed_in": "r²SCAN+U (U = 1 eV on Cr)", "starting_structure": "a guess, made by putting other elements into another crystal's structure, and relaxing or resizing it with learned potentials"}, "values": {"is_altermagnet": true, "largest_spin_moment_within_a_sphere_μB": 2.42, "wave_type": "d", "mean_splitting_in_the_top_1_eV_of_filled_states_eV": 0.006, "mean_splitting_in_the_bottom_1_eV_of_empty_states_eV": 0.045, "largest_splitting_in_those_filled_states_eV": 0.049, "is_clearly_below_other_sorts_of_order": false, "best_other_order_less_best_altermagnet_meV_per_magnetic_atom": 0.0}, "ground_state": {"method": "r²SCAN+U", "program": "dft", "energy_above_hull_meV_per_atom": 0, "magnetic_order": "antiferromagnetic"}, "notes_on_the_results": {"notes": ["It is an altermagnet, of d-wave type. No translation or inversion takes one spin's atoms to the other's, but a twofold screw rotation does. So the two spins' bands are split, with a sign that changes across two surfaces through Γ. Of the orders that were searched, the best that isn't an altermagnet lies within 0.5 meV per Cr of it, which is too close to rank. That compares the best order of each sort on the structure and k-points of the search's rougher runs, and so leaves out what each gains by relaxing. The two oppose about the same shares of the near pairs of spins, so a list of orders by those shares may show them as one. An order that alternates from cell to cell is no altermagnet. For each of the 7 distinct ways to double the cell, the one that is most like this order was also run, with no atom moved from this order's own relaxed structure. The lowest of those, which alternates across the (100) planes, lies within 0.5 meV per Cr of it, which is too close to rank. The energy that is given for the best other order counts the lowest of the doubled cells too.", "The splittings leave out spin–orbit coupling, and are between each band and the same band of the other spin at its k-point. A mean splitting is over a mesh of 251 k-points that is skewed to keep off the planes where symmetry allows no splitting. The largest splitting found in the top 1 eV of the filled states is 0.049 eV, between −0.93 and −0.89 eV from the valence top, at a point near k = (0.12, 0.33, −0.12). Bands are paired in order of energy, which understates a splitting where they cross. Here k is in the reciprocal axes of the conventional cell."]}, "run_times": {"this_property": ["r²SCAN+U single point with band energies (36 atoms, 90 k-points, bands at 125 k-points, spin-polarised): 1.7 min on 16 vCPUs (AMD EPYC).", "r²SCAN+U single point, 8 runs (spin-polarised): from 32 s (36 atoms, 64 k-points) to 80 s (72 atoms, 32 k-points) on 16 vCPUs (AMD EPYC), summing to 6.9 min.", "Together these used 2.3 vCPU-hours."]}}